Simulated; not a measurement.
{"formula": "CrTa2Se6", "space_group": "C2/m", "property": "magnetic moments under pressure", "method": {"name": "r²SCAN+rVV10, from cells of slightly less and more volume with the shape and atoms relaxed, at 0 K", "program": "dft", "known_error": "In our tests of r²SCAN on three strongly magnetic metals, the net moment's fall with pressure was within 12% of the measured one in two of them, but three times too small in YFe₂, and in 29 crystals whose d ln m/d ln V was 1 or more, another meta-GGA found no magnetic order in half, and typically differed by a factor of two in the rest."}, "notes": ["Its molecules, chains or layers are only weakly bound to one another, so the modulus, and any slope per GPa, is rough.", "The values leave out spin–orbit coupling.", "The remaining notes are on the crystal's structure and ground state.", "Without a U, r²SCAN+rVV10 can turn an insulating sulfide or selenide with moments into a metal, as r²SCAN did GaV₄S₈ in our tests, though most such metals had no gap in HSE06 either.", "r²SCAN+rVV10 can give a metal moments that are too large, or that the real one lacks, and can choose the wrong order."], "caution": "The crystal's structure or ground state is in some doubt; see the notes after the results.", "values": {"log_moment_slope_with_log_volume": 0.31, "hydrostatic_bulk_modulus_GPa": 31.3}, "structure": {"cell": {"a": 16.171, "b": 3.521, "c": 7.575, "beta": 108.74}, "sites": [["Cr", "2a", 0, 0, 0], ["Ta", "4i", 0.341, 0, 0.6736], ["Se", "4i", 0.1646, 0, 0.082], ["Se", "4i", 0.1677, 0, 0.5831], ["Se", "4i", 0.4962, 0, 0.2376]], "relaxed_in": "r²SCAN+rVV10", "starting_structure": "a calculated one from the Alexandria database"}, "ground_state": {"method": "r²SCAN+rVV10", "program": "dft", "energy_above_hull_meV_per_atom": 10, "magnetic_order": "ferromagnetic", "kind_of_order_is_decided_in_this_method": false}, "notes_on_the_results": {"notes": ["With 2% less and more volume (steps of 0.02 in ln V), and the shape and atoms relaxed, in the same magnetic order, the pressure changes by +0.70 and −0.55 GPa, which is a bulk modulus of 31.3 GPa. Each 1% of volume changes a by 0.49%, b by 0.14% and c by 0.53%, and the angles too.", "The integral of the spin density's size, which is 0.40 μB per atom, changes by −0.62% when squeezed and by +0.63% when stretched, so d ln m/d ln V is 0.31. The net moment changes by +0.008 and −0.009 μB per formula unit.", "The remaining notes are on the crystal's structure and ground state.", "The magnetic order is undecided, since the lowest states are too close to rank with confidence."]}, "run_times": {"this_property": ["r²SCAN+rVV10 relaxation in a fixed cell, 7 runs (9 atoms, 450 k-points, spin-polarised): from 24 s (3 steps) to 2.4 min (4 steps) on 16 vCPUs, summing to 12 min."]}}